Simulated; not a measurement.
{"formula": "Cs2Ba2(CO3)3", "space_group": "I2_13", "property": "lattice thermal conductivity", "of": {"temperature_K": 300}, "method": {"name": "the phonons' Boltzmann equation with three-phonon, four-phonon and isotope scattering, and wave-like tunnelling between branches, on forces from r²SCAN", "program": "The DFT code, phono3py 4.13 and FourPhonon 1.3, with our own scripts for the force constants", "known_error": "In our tests near 300 K, some in PBEsol, crystals that were too anharmonic for this method or had imaginary modes came out at 0.3 to 4 times the measured value."}, "notes": ["The crystal is taken as perfectly ordered, and any mixing of its elements on one kind of site, as in a solid solution, would usually lower the conductivity, and greatly if their masses differ widely.", "An element's sites are numbered in the order in which the structure lists them.", "Wavevectors q are in the reciprocal axes of the conventional cell.", "The remaining notes are on the crystal's structure and ground state.", "The gap in r²SCAN is typically 20 to 30% too narrow, by our tests."], "caution": "Some of these results are doubtful; see the notes after them.", "structure": {"cell": {"a": 10.364}, "sites": [["Cs", "8a", 0.0594, 0.0594, 0.0594], ["Ba", "8a", 0.2902, 0.2902, 0.2902], ["C", "12b", 0.4103, 0, 0.25], ["O", "12b", 0.2851, 0, 0.25], ["O", "24c", 0.0283, 0.1065, 0.7672]], "relaxed_in": "r²SCAN", "starting_structure": "a calculated one from the Materials Project"}, "values": {"conductivity_W_per_m_K": null}, "ground_state": {"method": "r²SCAN", "program": "dft", "energy_above_hull_meV_per_atom": 0, "magnetic_order": "none"}, "notes_on_the_results": {"notes": ["The conductivity isn't settled, since the calculation gives its phonons a mean width of 26.8% of their frequencies, counting none as over 100%, which is too wide for the method, whose limit is 8%. That width may be the method's error, since the crystal has stiff bonds, with phonons up to 1484 cm⁻¹, and where such bonds swing, as in a molecular ion, this method can overstate four-phonon scattering. Without four-phonon scattering, whose calculated rates are unsure once they are so high, the mean width would be 4.5%. The fitted force constants give no imaginary phonon.", "The mesh of phonons is too coarse for it. The solution itself came to 0.58 W/(m K), as a mean over directions. That and the figures below may be far off, and count as no values. In our tests, crystals that were too anharmonic mostly came out at 0.4 to 0.9 times their measured conductivities, but CuI at 4 times. The force constants were fitted to the forces in 46 randomly displaced supercells, with Born charges found by perturbation theory with r²SCAN.", "The heat capacity is 1.65 MJ/(m³ K). In displacements as large as classical thermal motion's, the cubic forces are 13% of the harmonic ones. The strongest bonds set that figure, which says little of a loosely held atom. Over all the modes, most of which carry little heat, the phonons' widths are on average 26.8% of their frequencies, and would be 4.5% without four-phonon scattering. Four-phonon collisions make 52% of the scattering of those that carry the heat.", "Half of the heat is carried by phonons below 30 cm⁻¹, and nine tenths below 68, in a spectrum that reaches 1484 and whose widest gap runs from 241 to 687. Half is carried by free paths of over 4.8 nm, in modes that hold 0.65% of the heat capacity. Half is carried by phonons that are faster than 1.6 km/s, and half by those that live longer than 2.9 ps. These medians follow whichever modes still carry the heat, so more scattering can raise them.", "By frequency, in steps of 20 cm⁻¹ from zero, the shares of the heat are 10, 65, 12, 5, 2, 1, 0 and 0%, with 5% above 160. By branch, counted from the lowest at each wavevector, the first 6 carry 22, 45, 8, 1, 1 and 4%, and the other 90 together 19%.", "These are the 8 modes with the largest shares of the heat on this mesh of 125 wavevectors, each with its number of equivalent wavevectors, its frequency, speed and lifetime, and their joint share: branch 2 at q = (1/5, 1/5, 0), ×12, 21 cm⁻¹, 2.1 km/s, 7.1 ps, 26.6%; branch 2 at q = (2/5, 1/5, 1/5), ×24, 31 cm⁻¹, 1.8 km/s, 3.1 ps, 11.9%; branch 1 at q = (1/5, 1/5, 0), ×12, 15 cm⁻¹, 1.6 km/s, 5.1 ps, 10.5%; branch 3 at q = (1/5, 1/5, 0), ×12, 33 cm⁻¹, 3.0 km/s, 0.81 ps, 5.9%; branch 1 at q = (2/5, 1/5, 1/5), ×24, 28 cm⁻¹, 1.6 km/s, 1.7 ps, 5.2%; branch 6 at q = (2/5, 0, 0), ×6, 49 cm⁻¹, 2.7 km/s, 1.3 ps, 3.4%; branch 9 at q = (2/5, 1/5, 1/5), ×24, 54 cm⁻¹, 1.5 km/s, 1.1 ps, 3.1%; branch 2 at q = (2/5, 0, 0), ×6, 20 cm⁻¹, 1.4 km/s, 3.9 ps, 2.7%. The modes nearest Γ also stand for the longer waves that the mesh misses, so their shares, and those of the lowest frequencies, depend on the mesh. The four-phonon rates are sampled at random, so the lifetime and share of a mode that is scattered mostly that way can be far off.", "It would be 45% higher without four-phonon scattering, the same with one isotope of each element, and the same by relaxation times, which treat every collision as resisting the flow. Tunnelling between modes gives 73% of it, or 0.42 W/(m K), which is left out of the shares of the heat above. Our own correction for the longest sound waves, which phono3py's mesh samples poorly, gives 6% of the conductivity. In grains of 100 nm, whose walls scatter every phonon, it is 0.56 W/(m K), or 97% as much. That includes 0.42 W/(m K) of tunnelling, which was calculated again with the walls' scattering added to the modes' widths. Of the heat in those grains, tunnelling aside, half is carried below 30 cm⁻¹ and nine tenths below 71, and the lowest three branches carry 75%. Tunnelling isn't calculated again for the mean values without four-phonon scattering and with one isotope of each element, but is held at 0.42 W/(m K).", "By the fitted force constants, the lowest optical mode at Γ is 36 cm⁻¹, with 78% of its kinetic energy on Cs and 17% on O (13% on O2); and the lowest mode of the waves that double the cell, at H, is 30 cm⁻¹, with 68% of its kinetic energy on Cs and 19% on O (17% on O2). Under 40 cm⁻¹ the fit can be off by tens of cm⁻¹, and can hide a weak instability. A mode can be low because its atoms are heavy, so these shares needn't show which atom is held most loosely.", "At 300 K its phonons are strongly damped. Heat then also shifts their frequencies, which is left out, and can change the value by a third or more. The widths and the four-phonon share may be too high, and the conductivity too low, since the crystal has stiff bonds, with phonons up to 1484 cm⁻¹, and where such bonds swing, as in a molecular ion, this method can overstate four-phonon scattering.", "A separate calculation of its harmonic spectrum, by frozen waves, found no imaginary mode at its own wavevectors."]}, "run_times": {"this_property": ["Drawing of randomly displaced supercells: 3 s on 4 vCPUs (Intel Xeon).", "r²SCAN single point, 50 runs: from 10 s (160 atoms, 1 k-point) to 41 s (160 atoms, 4 k-points) on 16 vCPUs (AMD EPYC), summing to 16 min.", "r²SCAN DFPT permittivity and Born charges with their ground state (32 atoms, 3×3×3 k-mesh, further k-points of its own for the field's response): 17 s on 16 vCPUs (AMD EPYC).", "phono3py and FourPhonon, phonon Boltzmann transport with three-phonon scattering and randomly sampled four-phonon processes, after a fit of force constants to given forces (32 atoms, 125 three-phonon q-points): 2.1 min on 16 vCPUs (AMD EPYC).", "Together these used 4.8 vCPU-hours."]}}